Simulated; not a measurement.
{"formula": "Mo2FeNi6", "space_group": "C2/m", "property": "orbital make-up of the electronic states", "method": {"name": "r²SCAN, with Löwdin's projections of the states", "program": "our DFT code", "known_error": "In our tests on 61 crystals, our DFT code and VASP agreed within 0.05 eV on a centre and 1 point on a share nine times in ten, but another choice of orbitals often changes a share by 10 to 60% of itself, and typically moves a centre by 0.1 eV, or by 0.3 for an early metal's d and 0.7 for a metal's p."}, "notes": ["Our DFT code projects the states on free atoms' orbitals, made orthogonal by Löwdin's method, and our own script averages over energy, so counts and shares are approximate.", "A shell's centre is the mean energy of the middle 80% of its filled states, over all its element's atoms, and its marks are the means around their 10% and 90% points. Its count includes its share of the bonds, so a formally empty shell has one too.", "Energies are from the Fermi level, and states are counted down to −12 eV, or −17 for Mo 4d. A shell may have gaps between its marks, so its centre is a mean and needn't be a level. Weight in a distant band can pull a mark far out, and the centre too.", "Densities of states are of both spins, and are converged to about 5%, except beside narrow peaks and in dips. Those at the Fermi level are averaged over about 0.1 eV, so beside a steep edge they take in its tail.", "The rest of the states lies in shells that aren't named, such as most elements' outer s, or in no orbital, as between the atoms. Most metals' empty p shells aren't projected on, so their neighbours' counts and shares take in part of that weight.", "The remaining notes are on the crystal's structure and ground state.", "r²SCAN puts the magnetic metals Cr, Fe and Co too low in energy beside many of their compounds, so one that has been made can seem unstable, most of all where that element is among its competing phases.", "r²SCAN can give a metal moments that are too large, or that the real one lacks, and can choose the wrong order."], "structure": {"cell": {"a": 10.81, "b": 3.599, "c": 5.68, "beta": 108.52}, "sites": [["Mo", "4i", 0.4395, 0, 0.6702], ["Fe", "2a", 0, 0, 0], ["Ni", "4i", 0.1119, 0, 0.6695], ["Ni", "4i", 0.2236, 0, 0.3304], ["Ni", "4i", 0.3322, 0, 0.0021]], "relaxed_in": "r²SCAN", "starting_structure": "a calculated one from the Alexandria database"}, "values": {"filled_shells": {"Mo 4d": {"electrons_per_atom": 5.4, "centre_eV": -3.29, "lower_mark_eV": -5.3, "upper_mark_eV": -0.6}, "Fe 3d": {"electrons_per_atom": 6.7, "centre_eV": -2.92, "lower_mark_eV": -4.9, "upper_mark_eV": -0.8}, "Ni 3d": {"electrons_per_atom": 8.8, "centre_eV": -2.19, "lower_mark_eV": -4.1, "upper_mark_eV": -0.7}}, "states_at_the_fermi_level_per_eV_per_atom": 1.05, "mean_states_per_eV_per_atom_in_ranges_from_the_fermi_level": {"−1.5 to 0 eV": 1.5, "−0.3 to 0 eV": 0.93, "0 to 0.3 eV": 1.02, "0 to 1.5 eV": 0.82}, "shares_at_the_fermi_level_percent": {"Ni 3d": 57, "Mo 4d": 28, "Fe 3d": 7, "the rest": 8}, "states_at_the_fermi_level_per_eV_per_atom_of_its_element": {"Mo 4d": 1.34, "Fe 3d": 0.66, "Ni 3d": 0.9}}, "ground_state": {"method": "r²SCAN", "program": "our DFT code", "energy_above_hull_meV_per_atom": 143, "magnetic_order": "antiferromagnetic"}, "notes_on_the_results": {"notes": ["Within 1.5 eV of the Fermi level the density of states, per eV and atom and averaged over about 0.1 eV, is highest (1.99) at −1.05 eV. Within 1.5 eV of the Fermi level it is lowest (0.62) at +0.90 eV."]}, "run_times": {"this_property": ["Our DFT code, r²SCAN single point with density of states (18 atoms, 11×11×11 k-mesh, 19×19×19 k-mesh for the density of states, spin-polarised): 21 min on 16 vCPUs (AMD EPYC)."]}}